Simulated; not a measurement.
{"formula": "Y0.75Sc0.25VO4", "space_group": "I4_1/a", "property": "random alloy", "of": {"alloy": "Y1-xScxVO4", "x": 0.25}, "method": {"name": "r²SCAN on a special quasirandom cell of 120 atoms, at 0 K and without the entropy of mixing; the gap is HSE06's without spin–orbit coupling, self-consistent on one k-point, plus what a dense mesh adds in the end members, and with degenerate band edges averaged", "program": "The DFT code, and icet 4.0 for the arrangement", "known_error": "In our tests on 35 oxides of early transition metals to which it gave over 4 eV, HSE06's gap was always wider than the measured one, mostly an edge of absorption, by 1.0 eV on average; in 15 alloys, mostly of tetrahedral semiconductors, its bowing was 0.2 eV off on average."}, "notes": ["A point with no name holds a band edge of an end member, and in the alloy may lie on a valley's slope.", "In our tests two codes' mixing energies differed by up to 1.3 meV per atom, which here would be 0.04 eV in the interaction parameter.", "The distances are means over each shared site's 8 nearest atoms.", "The formation energy is relative to hcp Sc (ferromagnetic in r²SCAN, unlike the real metal; the moments lower that metal by about 40 meV per Sc atom), hcp Y (ferromagnetic in r²SCAN, unlike the real metal; the moments lower that metal by about 40 meV per Y atom), bcc V and O₂ molecules.", "Coordinates of k are in the reciprocal axes of the conventional cell."], "structure": {"origin_choice": 2, "cell": {"a": 4.981, "c": 11.077}, "sites": [[{"Y": 0.75, "Sc": 0.25}, "4a", 0, 0.25, 0.125], ["V", "4b", 0, 0.25, 0.625], ["O", "16f", 0.1492, 0.0052, 0.2944]], "relaxed_in": "r²SCAN", "starting_structure": "one between the relaxed YVO4 and ScVO4, both begun in the structure of YVO4, which is a calculated one from the Materials Project"}, "values": {"band_gap_eV": 4.35, "band_gap_with_spin_orbit_eV": 4.35, "gap_type": "indirect", "valence_top_at": "Γ", "conduction_bottom_at": "near k = (0.55, 0.38, 0)", "least_direct_gap_eV": 4.35, "gaps_to_the_conduction_edge_at_other_points_eV": {"near k = (0.01, 0.27, 1)": 4.51}, "bowing_at_this_x_eV": 0.23, "end_members_gaps_in_this_structure_eV": {"YVO4": 4.4, "ScVO4": 3.98}, "mixing_energy_meV_per_atom": 7.3, "interaction_parameter_eV_per_shared_site": 0.232, "formation_energy_eV_per_atom": -3.224, "density_g_per_cm3": 4.66, "volume_Å3_per_atom": 11.45, "volume_above_vegards_law_percent": 0.1, "mean_nearest_neighbour_distances_Å": {"Y–O": 2.36, "Sc–O": 2.27}}, "ground_state": {"method": "r²SCAN", "program": "dft", "energy_above_hull_meV_per_atom": 31}, "notes_on_the_results": {"notes": ["The bowing is of the gap from Γ to near k = (0.55, 0.38, 0), which is 4.50 eV in YVO4 and 4.06 in ScVO4.", "Among measured and predicted phases the hull is of YVO4 (I4_1/amd) and ScVO4 (I4_1/amd), and lies 24 meV per atom below the end members in this structure, from which the mixing energy is taken.", "The structure is the supercell's average, in YVO4's symmetry, and the atoms lie up to 0.15 Å from its sites. A learned potential took the relaxation's first steps, and DFT finished it."]}, "run_times": {"this_property": ["r²SCAN single point, 2 runs (12 atoms): 14 s (75 k-points, spin-polarised) and 16 s (256 k-points) on 4 vCPUs.", "r²SCAN relaxation (12 atoms, 75 k-points, 6 steps): 10 s on 4 vCPUs (AMD EPYC).", "r²SCAN single point with band energies, 2 runs (12 atoms, 75 k-points): 7 s (bands at 3 k-points) and 11 s (bands at 80 k-points) on 4 vCPUs (Intel Xeon 6975P-C).", "The learned potential PET-OMat, first guess at the structure, which DFT may not use (12 atoms): 9 s on 4 vCPUs (AMD EPYC).", "r²SCAN single point, 4 runs (12 atoms): from 4 s (75 k-points, spin-polarised) to 5 s (288 k-points) on 4 vCPUs (AMD EPYC), summing to 17 s.", "r²SCAN relaxation (12 atoms, 75 k-points, 6 steps): 6 s on 4 vCPUs (AMD EPYC).", "r²SCAN relaxation (120 atoms, 2×2×2 k-mesh, 4 steps): 67 s on 16 vCPUs (AMD EPYC).", "r²SCAN single point with band energies, 4 runs (12 atoms): from 3 s (75 k-points, bands at 3 k-points) to 6 s (75 k-points, bands at 80 k-points) on 4 vCPUs (AMD EPYC), summing to 15 s.", "r²SCAN single point with band energies (120 atoms, 1 k-point, bands at 9 k-points): 48 s on 16 vCPUs (AMD EPYC).", "The learned potential PET-MAD, relaxations of the shaken end members, with the choice of their supercell (120 atoms): 67 s on 4 vCPUs (AMD EPYC).", "HSE06 single point with band energies, 4 runs (12 atoms, bands at 3 k-points): from 11 s (32 k-points) to 16 s (10 k-points) on 16 vCPUs (AMD EPYC), summing to 54 s.", "icet and the learned potential PET-MAD, search for a special quasirandom structure, and its relaxation to start DFT from (120 atoms): 72 s on 4 vCPUs (AMD EPYC).", "r²SCAN+SOC single point with band energies, 2 runs (12 atoms, 10 k-points, bands at 3 k-points): 5 s each on 4 vCPUs (AMD EPYC).", "HSE06 single point with unfolded bands (120 atoms, 1 k-point, bands at 3 k-points): 32 min on 16 vCPUs (AMD EPYC).", "Together these used 9.4 vCPU-hours.", "Its runs, timed or not, include those on its pure end members."]}}